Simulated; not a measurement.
{"formula": "LaZrZn2", "space_group": "P4/mmm", "property": "Bader charges", "method": {"name": "r²SCAN, with Bader's analysis of the density", "program": "our DFT code", "known_error": "In our tests on over 100 crystals, our DFT code's and VASP's mean charges of an element differed by 0.01 e in the median, and by about 0.3 e at most, in perchlorates, where our DFT code's match a calculation with all the electrons."}, "notes": ["A Bader charge is not an oxidation state: in a salt it's usually smaller, and in an alloy it also counts how the atoms share the space.", "Our own script averages the atoms' charges, and gives any maximum of the density on a bond between two like atoms of a non-metal or metalloid to those atoms.", "Electrons between the atoms, as in an electride, count as an atom's unless the density has a maximum there."], "structure": {"cell": {"a": 3.486, "c": 7.216}, "sites": [["La", "1a", 0, 0, 0], ["Zr", "1b", 0, 0, 0.5], ["Zn", "2h", 0.5, 0.5, 0.2979]], "relaxed_in": "r²SCAN", "starting_structure": "a calculated one from the Alexandria database"}, "values": {"mean_charges_e": {"La": 1.03, "Zr": 1.14, "Zn": -1.08}, "mean_basin_volumes_Å3": {"La": 24.9, "Zr": 17.5, "Zn": 22.6}}, "ground_state": {"method": "r²SCAN", "program": "our DFT code", "energy_above_hull_meV_per_atom": 54, "magnetic_order": "none"}, "run_times": {"this_property": ["Our DFT code, r²SCAN single point with Bader charges (4 atoms, 2,352 k-points): 25 s on 4 vCPUs (AMD EPYC)."]}}